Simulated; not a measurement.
{"formula": "KOH", "space_group": "Cmc2_1", "property": "refractive index and optical absorption", "method": {"name": "r²SCAN by independent particles, moved to HSE06's gap, without excitons, local fields, phonons or spin–orbit coupling", "program": "dft", "known_error": "In our tests on 54 crystals with direct gaps over 1.2 eV, it missed the refractive index measured below the gap by 3% on average, while Abbe numbers were about a quarter too high, and absorption near the edge was often only half the measured."}, "notes": ["The remaining notes are on the crystal's structure and ground state.", "The gap in r²SCAN is typically 20 to 30% too narrow, by our tests."], "values": {"refractive_index_at_long_wavelengths": 1.53, "electronic_permittivity": 2.35, "refractive_index_at_589_nm": 1.55, "refractive_index_at_589_nm_by_polarisation": {"along a": 1.53, "along b": 1.56, "along c": 1.55}, "birefringence_at_long_wavelengths": 0.024, "birefringence_at_589_nm": 0.023, "abbe_number": 56, "onset_of_direct_absorption_at_1_per_μm_eV": 5.91, "onset_above_band_gap_eV": 0.31, "onset_of_direct_absorption_at_10_per_μm_eV": 6.75, "direct_absorption_at_589_nm_per_μm": 0, "efficiency_of_an_ideal_solar_cell_0.5_μm_thick_by_direct_absorption_percent": 0.0}, "measured": ["Measured on KOH (P21/m): refractive index 1.492 (at 589 nm, middle principal value).", "Measured on KOH (P21/m): refractive index 1.486 (at 589 nm, least principal value).", "Measured on KOH (P21/m): refractive index 1.497 (at 589 nm, greatest principal value)."], "structure": {"cell": {"a": 3.922, "b": 10.479, "c": 3.966}, "sites": [["K", "4a", 0, 0.1398, 0], ["O", "4a", 0, 0.3945, 0.0205], ["H", "4a", 0, 0.4659, 0.864]], "relaxed_in": "r²SCAN", "starting_structure": "a calculated one from the Alexandria database"}, "ground_state": {"method": "r²SCAN", "program": "dft", "energy_above_hull_meV_per_atom": 0, "magnetic_order": "none"}, "notes_on_the_results": {"notes": ["Every transition is moved up by 1.04 eV, which makes the least direct gap 5.62 eV, as in HSE06. The band gap in HSE06 is 5.60 eV, and without phonons nothing is absorbed between the two.", "The transition across r²SCAN's least direct gap, at Γ, is forbidden or nearly so: its Kane energy 2|p|²/m is under 0.01 eV. The first transition at that point whose mean Kane energy is 1 eV or more lies 0.22 eV higher.", "Some polarisation reaches 1 per μm at 5.86 eV, and at 6.07 eV all of them do, a spread of 0.21 eV. By axis, it is first reached at 6.07 eV along a, 6.00 eV along b and 5.86 eV along c.", "Up to 13 eV, the mean ε₂, smoothed by 0.1 eV, has peaks of 2.5 at 8.8 eV, 2.5 at 9.6 eV and 1.8 at 12.5 eV.", "The onsets share the error of HSE06's gap. In our tests on crystals other than halides to which it gave 4 to 6 eV, HSE06 missed 14 measured band gaps by 0.4 eV on average, nearly always too narrow, and 28 edges of absorption by as much, either way."]}, "run_times": {"this_property": ["HSE06 single point with band energies (6 atoms, 75 k-points, bands at 6 k-points): 8 s on 16 vCPUs (Intel Xeon).", "r²SCAN single point with independent-particle optics (6 atoms, 200 k-points, 100-point k-mesh for the optics, 35 bands, k·p interpolation between the k-points): 13 s on 4 vCPUs (Intel Xeon).", "r²SCAN single point with independent-particle optics (6 atoms, 200 k-points, 1 k-point for the optics, 12 empty bands): 6 s on 4 vCPUs (Intel Xeon).", "Together these used 3.4 vCPU-minutes."]}}